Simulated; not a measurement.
{"material": "MgCl₂ on SnS₂, antiparallel", "series": ["One layer on SnS₂, antiparallel, on a common lattice: the upper layer changes", "MgCl₂ on one layer, antiparallel, on a common lattice: the lower layer changes"], "method": "Plane-wave PAW DFT in VASP, with static nuclei and a dipole correction, for a free-standing stack. It's relaxed in r²SCAN+rVV10 at 380 eV and 12×12 k-points, and again in each of rev-vdW-DF2, optB86b-vdW and LDA, on that method's own lattice. The layers are strained to one lattice, at which their tensions cancel, so there is no moiré. HSE06-D3(BJ) gives single points on the r²SCAN+rVV10 structures, at 350 eV and 9×9 k-points. Levels are generalised Kohn–Sham ones, on the mesh and the lines of symmetry, or for HSE06 on its mesh and at the main method's edges and valleys. Spin–orbit coupling is left out unless it's named, and starts with spin were tried in r²SCAN+rVV10. Each layer's type of structure is assumed, and it may never have been made in that form. The whole upper layer is shifted along the cell's long diagonal, and at each shift only its mean place in the plane is held. Each stacking keeps its symmetry, which in the hollows is threefold. Barriers and stresses are read from a Fourier series through those energies and slopes. Real bilayers switch by moving their walls, so the barrier gives no coercive field. The FFT grids are set by hand, so that compared runs share them, and VASP warns wherever one is under its accurate size.", "definitions": "In the eclipsed stacking the facing anions lie over each other, and the hollow ones are a third and two thirds of the cell's long diagonal from it. A stacking's letters are its planes' sites from the bottom, with capitals for the anions and a space between layers. Two layers are parallel if the sites run the same way from the first plane of each to its second. The binding energy is against the layers alone on the same lattice, per area of one interface, and a spacing is between the facing planes of atoms. The potential's step is the electrostatic potential in the vacuum above less that below, and so is positive where the dipole points up. An electron's vacuum level is that much higher below than above. The polarisation is the dipole per area, which is ε₀ times the step. The moved electrons are those that cross the middle of a gap as the layers are put together.", "known_errors": ["Against measurements, r²SCAN+rVV10's mean absolute error, as a share of their mean, is 16% for the steps of BN's and four dichalcogenides' parallel stacks of 2 to 6 layers (chiefly Wang et al., arXiv:2108.07659, and Cao et al., arXiv:2407.20303; 14 values, mostly too low; 18% in changes between like cases, with 13 of 16 the right way; mark met); 2.8% for a BN bilayer's steps up to 1.7 GPa (arXiv:2609.30491; 5 values, mostly too high; 13% in changes between like cases, with 10 of 10 the right way; mark met); 6% for the splittings at K between the layers of WSe₂ (2 values; 36% in changes between like cases, with 1 of 1 the right way; mark met); 7% for bilayers' shear modes (10 values, mostly too low; 29% in changes between like cases, with 4 of 4 the right way; mark met); 6% for their breathing modes (7 values, mostly too low; 48% in changes between like cases, with 5 of 5 the right way; mark met); 51% for a shear wall's width in WS₂ (Weston et al., arXiv:1911.12664, who don't define it; 1 value, too high; mark missed); 0.3% for hexagonal layers' lattice constants, against their bulk crystals' (11 values, mostly too high; 2.2% in changes between like cases, with 53 of 53 the right way; mark met); 1.6% for the distances between layers' middles, against their bulk crystals' (13 values, mostly too high; 3.4% in changes between like cases, with 67 of 67 the right way; mark met). The marks are our own, and were set beforehand.", "Barriers and binding energies weren't checked against measurements. In an early sample of these bilayers, the bridge's energy differs from the RPA's by 6% (40 cases, and 30% at worst) in r²SCAN+rVV10, and by 77% (40 cases, mostly above, and 124% at worst) in HSE06-D3(BJ). Neither the RPA nor HSE06-D3(BJ) has its own spacings, on which that energy depends steeply.", "The LDA has no long-range dispersion. Its binding energies in an early sample of bilayers differ from r²SCAN+rVV10's by 34% (144 cases, mostly below, and 50% at worst).", "In an early sample, Quantum ESPRESSO differs from VASP by 7% (47 cases, mostly below, and at worst −9.9 against +1.9 mV) in the step, and 11% (56 cases, mostly below, and 18% at worst) in the bridge's energy. Each such percentage is the sum of the differences' sizes over the sum of the values'. A later case can differ by more than the sample's worst.", "A Janus layer's own step differs between the codes through Quantum ESPRESSO's potentials, which were made for PBE. In one MoSSe layer its step is 11% under VASP's with PseudoDojo's and 5% over with SG15's, while harder potentials move VASP's by under 2%.", "Band edges and gaps weren't checked against measurements. These methods' gaps, HSE06's included, are usually under a free layer's quasiparticle gap."], "layers_from_the_bottom": [{"layer": "SnS₂", "structure": "octahedral (T)", "r²SCAN+rVV10": {"own_lattice_constant_A": 3.655, "strain_percent": -0.41, "size_of_its_own_step_V": 0.0}}, {"layer": "MgCl₂", "structure": "octahedral (T)", "r²SCAN+rVV10": {"own_lattice_constant_A": 3.613, "strain_percent": 0.76, "size_of_its_own_step_V": 0.0}}], "symmetry": "The two hollow stackings aren't related by symmetry, so they can differ in energy, and their dipoles needn't be opposite.", "lattice_constant_A": {"r²SCAN+rVV10": 3.64, "rev-vdW-DF2": 3.66, "optB86b-vdW": 3.654, "LDA": 3.598}, "binding_energy_in_the_lower_hollow_meV_per_A2": {"r²SCAN+rVV10": 12.49, "LDA": 7.5}, "stackings": {"first hollow": {"sites": "AbC AcB", "spacing_A": {"r²SCAN+rVV10": 3.149, "rev-vdW-DF2": 3.095, "optB86b-vdW": 3.097, "LDA": 2.976}, "potential's_step_mV": {"r²SCAN+rVV10": 81.3, "rev-vdW-DF2": 107.2, "optB86b-vdW": 103.9, "LDA": 124.1, "HSE06-D3(BJ)": 65.5}, "upward_force_left_on_the_upper_layer_eV_per_A_per_cell": {"HSE06-D3(BJ)": -0.05}, "electrons_moved_up_1e12_per_cm2": {"r²SCAN+rVV10": [-2.31]}, "shear_mode_of_rigid_layers_per_cm": {"r²SCAN+rVV10": 18.5, "rev-vdW-DF2": 18.6, "optB86b-vdW": 18.8, "LDA": 19.3}, "breathing_mode_of_rigid_layers_per_cm": {"r²SCAN+rVV10": 37.2, "rev-vdW-DF2": 37.8, "optB86b-vdW": 38.2, "LDA": 38.1}, "gap_eV": {"r²SCAN+rVV10": 1.953, "rev-vdW-DF2": 1.487, "rev-vdW-DF2 with spin–orbit coupling": 1.488, "optB86b-vdW": 1.509, "LDA": 1.47, "HSE06": 2.464}, "valence_and_conduction_edges_against_the_vacuum_above_eV": {"r²SCAN+rVV10": [-7.01, -5.058], "rev-vdW-DF2": [-6.808, -5.321], "rev-vdW-DF2 with spin–orbit coupling": [-6.806, -5.318], "optB86b-vdW": [-6.769, -5.26], "LDA": [-6.714, -5.244], "HSE06": [-7.315, -4.851]}, "their_places": {"r²SCAN+rVV10": ["0.28 of the way from Γ to M, with 100% and 0% on the layers from the bottom", "M, with 99% and 1% on the layers from the bottom"], "rev-vdW-DF2 with spin–orbit coupling": ["0.28 of the way from Γ to M, with 100% and 0% on the layers from the bottom", "M, with 99% and 1% on the layers from the bottom"], "HSE06": ["0.28 of the way from Γ to M, with 100% and 0% on the layers from the bottom", "M, with 99% and 1% on the layers from the bottom"]}}, "second hollow": {"sites": "AbC BaC", "energy_over_the_first_hollow_meV_per_cell": {"r²SCAN+rVV10": 0.2, "rev-vdW-DF2": 0.28, "optB86b-vdW": 0.34, "LDA": 0.88, "HSE06-D3(BJ)": 0.65}, "spacing_A": {"r²SCAN+rVV10": 3.146, "rev-vdW-DF2": 3.092, "optB86b-vdW": 3.095, "LDA": 2.973}, "potential's_step_mV": {"r²SCAN+rVV10": 93.9, "rev-vdW-DF2": 112.9, "optB86b-vdW": 110.5, "LDA": 131.6, "HSE06-D3(BJ)": 78.7}, "upward_force_left_on_the_upper_layer_eV_per_A_per_cell": {"HSE06-D3(BJ)": -0.049}, "electrons_moved_up_1e12_per_cm2": {"r²SCAN+rVV10": [-2.46]}, "shear_mode_of_rigid_layers_per_cm": {"r²SCAN+rVV10": 18.6, "rev-vdW-DF2": 18.7, "optB86b-vdW": 18.8, "LDA": 19.3}, "breathing_mode_of_rigid_layers_per_cm": {"r²SCAN+rVV10": 37.1, "rev-vdW-DF2": 37.8, "optB86b-vdW": 38.2, "LDA": 37.9}, "gap_eV": {"r²SCAN+rVV10": 1.932, "rev-vdW-DF2": 1.463, "rev-vdW-DF2 with spin–orbit coupling": 1.464, "optB86b-vdW": 1.486, "LDA": 1.439, "HSE06": 2.447}, "valence_and_conduction_edges_against_the_vacuum_above_eV": {"r²SCAN+rVV10": [-6.998, -5.066], "rev-vdW-DF2": [-6.802, -5.339], "rev-vdW-DF2 with spin–orbit coupling": [-6.8, -5.336], "optB86b-vdW": [-6.762, -5.276], "LDA": [-6.707, -5.267], "HSE06": [-7.302, -4.855]}, "their_places": {"r²SCAN+rVV10": ["0.28 of the way from Γ to M, with 100% and 0% on the layers from the bottom", "M, with 100% and 0% on the layers from the bottom"], "rev-vdW-DF2 with spin–orbit coupling": ["0.28 of the way from Γ to M, with 100% and 0% on the layers from the bottom", "M, with 99% and 1% on the layers from the bottom"], "HSE06": ["0.28 of the way from Γ to M, with 100% and 0% on the layers from the bottom", "M, with 100% and 0% on the layers from the bottom"]}}, "bridge": {"sites": "midway between the hollows", "energy_over_the_first_hollow_meV_per_cell": {"r²SCAN+rVV10": 11.3, "LDA": 11.29, "HSE06-D3(BJ)": 14.78}, "spacing_A": {"r²SCAN+rVV10": 3.251, "LDA": 3.097}, "potential's_step_mV": {"r²SCAN+rVV10": 75.1, "LDA": 108.7, "HSE06-D3(BJ)": 62.5}, "upward_force_left_on_the_upper_layer_eV_per_A_per_cell": {"HSE06-D3(BJ)": -0.047}}, "eclipsed": {"sites": "AbC CbA", "energy_over_the_first_hollow_meV_per_cell": {"r²SCAN+rVV10": 53.26, "rev-vdW-DF2": 53.24, "optB86b-vdW": 56.6, "LDA": 44.03, "HSE06-D3(BJ)": 71.17}, "spacing_A": {"r²SCAN+rVV10": 3.739, "rev-vdW-DF2": 3.665, "optB86b-vdW": 3.654, "LDA": 3.611}, "potential's_step_mV": {"r²SCAN+rVV10": 33.2, "rev-vdW-DF2": 52.1, "optB86b-vdW": 53.3, "LDA": 47.4, "HSE06-D3(BJ)": 31.7}, "upward_force_left_on_the_upper_layer_eV_per_A_per_cell": {"HSE06-D3(BJ)": -0.045}}}, "sliding_between_the_hollows": {"change_in_the_step_from_the_first_to_the_second_mV": {"r²SCAN+rVV10": 12.6, "rev-vdW-DF2": 5.7, "optB86b-vdW": 6.6, "LDA": 7.6, "HSE06-D3(BJ)": 13.2}, "half_the_change_in_polarisation_pC_per_m": {"r²SCAN+rVV10": 0.056, "rev-vdW-DF2": 0.025, "optB86b-vdW": 0.029, "LDA": 0.033, "HSE06-D3(BJ)": 0.058}, "methods_agree_on_that_change's_sign": "yes", "methods_agree_on_the_lower_hollow": "too small to tell in some", "barrier_from_the_lower_hollow_meV_per_cell": {"r²SCAN+rVV10": 11.3, "LDA": 11.3}, "barrier_from_the_lower_hollow_meV_per_A2": {"r²SCAN+rVV10": 0.985, "LDA": 1.008}, "barrier_from_the_higher_hollow_meV_per_cell": {"r²SCAN+rVV10": 11.1, "LDA": 10.42}, "largest_shear_stress_out_of_the_lower_hollow_MPa": {"r²SCAN+rVV10": 235.0, "rev-vdW-DF2": 231.0, "optB86b-vdW": 240.0, "LDA": 242.0}}, "r²SCAN+rVV10_along_the_long_diagonal": {"shift_from_the_eclipsed_stacking_A": [0.0, 1.051, 2.102, 2.627, 3.152, 3.678, 4.203, 5.254], "energy_meV_per_cell": [53.26, 33.7, 0.0, 6.42, 11.3, 6.64, 0.2, 33.87], "spacing_A": [3.739, 3.49, 3.149, 3.206, 3.251, 3.204, 3.146, 3.491], "potential's_step_mV": [33.2, 51.6, 81.3, 76.4, 75.1, 85.3, 93.9, 53.2]}, "r²SCAN+rVV10_structure_in_the_first_hollow": {"cell_A": [[3.1524, -1.8201, 0.0], [3.1524, 1.8201, 0.0], [0.0, 0.0, 23.0]], "fractional_positions": {"S": "0.0000 0.0000 0.3084; 0.6667 0.6667 0.4365", "Sn": "0.3333 0.3333 0.3725", "Cl": "0.0000 0.0000 0.5734; 0.3333 0.3333 0.6915", "Mg": "0.6667 0.6667 0.6324"}}, "run_times": ["r²SCAN+rVV10 relaxation in VASP, 15 runs (3 to 6 atoms): 48 to 413 s each on 8 vCPUs (AMD EPYC, Intel Xeon).", "r²SCAN+rVV10 relaxation in VASP, 6 runs (6 atoms): 322 to 943 s each on 16 vCPUs (AMD EPYC, Intel Xeon).", "r²SCAN+rVV10 single point and bands in VASP, 2 runs (6 atoms): 181 to 200 s each on 16 vCPUs (AMD EPYC, Intel Xeon).", "r²SCAN+rVV10 single points in VASP, 2 runs (6 atoms): 399 to 510 s each on 8 vCPUs (AMD EPYC, Intel Xeon).", "rev-vdW-DF2 relaxation in VASP, 18 runs (3 to 6 atoms): 31 to 479 s each on 8 vCPUs (AMD EPYC, Intel Xeon).", "rev-vdW-DF2 single point and bands in VASP, 2 runs (6 atoms): 140 to 183 s each on 8 vCPUs (AMD EPYC).", "rev-vdW-DF2 single point and bands with spin–orbit coupling in VASP, 2 runs (6 atoms): 257 to 278 s each on 16 vCPUs (AMD EPYC).", "rev-vdW-DF2 single points in VASP, 2 runs (6 atoms): 179 to 230 s each on 8 vCPUs (AMD EPYC).", "optB86b-vdW relaxation in VASP, 18 runs (3 to 6 atoms): 28 to 390 s each on 8 vCPUs (AMD EPYC, Intel Xeon).", "optB86b-vdW single point and bands in VASP, 2 runs (6 atoms): 157 to 171 s each on 8 vCPUs (AMD EPYC).", "optB86b-vdW single points in VASP, 2 runs (6 atoms): 166 to 204 s each on 8 vCPUs (AMD EPYC).", "LDA relaxation in VASP, 18 runs (3 to 6 atoms): 11 to 220 s each on 8 vCPUs (AMD EPYC, Intel Xeon).", "LDA single point and bands in VASP, 2 runs (6 atoms): 132 s each on 8 vCPUs (AMD EPYC).", "LDA single points in VASP, 2 runs (6 atoms): 148 to 170 s each on 8 vCPUs (AMD EPYC).", "HSE06-D3(BJ) single point in VASP, 4 runs (6 atoms): 806 to 1,104 s each on 32 vCPUs (AMD EPYC).", "r²SCAN+rVV10 single points with spin in VASP, 2 runs (6 atoms): 247 to 539 s each on 8 vCPUs (AMD EPYC, Intel Xeon).", "r²SCAN+rVV10 single points of the layers, together and alone, in VASP, 2 runs (6 atoms): 184 to 197 s each on 8 vCPUs (AMD EPYC, Intel Xeon)."]}